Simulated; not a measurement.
{"formula": "AlP", "space_group": "F-43m", "property": "the optical frequencies, with the atoms that move in each", "method": {"name": "lattice dynamics at Γ, starting from the crystal as relaxed in revPBE", "program": "our DFT code", "run_in": "revPBE", "as_run": ["Our DFT code calculated the vibrations at Γ by perturbation theory in revPBE, for the relaxed crystal."], "in_general": "The harmonic frequencies at the zone centre of the primitive cell are calculated in the ground state's own method and magnetic order, for a metal or an insulator. They leave out the longitudinal shift, anharmonicity and the rest of the zone, so they can't show that a crystal is stable. Against 15 or more crystals' measurements, r²SCAN's and HSE06's highest frequency was typically 2 or 3% off, more if soft. Our DFT code gives the force constants, or VASP the forces on displaced atoms, from which our own scripts take them. The scripts impose the crystal's symmetry and the acoustic sum rule, and find the modes."}, "notes": ["Our DFT code calculated the vibrations at Γ by perturbation theory in revPBE, for the relaxed crystal."], "structure": {"cell": {"a": 5.535}, "sites": [["Al", "4a", 0, 0, 0], ["P", "4c", 0.25, 0.25, 0.25]], "relaxed_in": "revPBE", "starting_structure": "a measured one from the Crystallography Open Database"}, "values": {"lowest_optical_vibration_at_Γ_in_cm⁻¹": 422, "highest_vibration_at_Γ_without_the_longitudinal_shift_in_cm⁻¹": 422}, "notes_on_the_results": {"notes": ["Optical vibrations at Γ in cm⁻¹: 422 (×3). Its kinetic energy is 53% Al and 47% P. In a polar crystal these are the transverse frequencies.", "Each element's frequency in cm⁻¹, if one of its atoms moved in every primitive cell, all in step, with the other atoms held, as a root mean square over sites and directions: Al 308 and P 288. That leaves out the forces between an atom and its own copies, the nearest 3.9 Å away, so an atom that moved alone could be far faster. The root mean square of all the frequencies at Γ, with the three acoustic ones as zero, is 298 cm⁻¹."]}, "run_times": {"this_calculation": ["Our DFT code, revPBE DFPT Γ-point phonons with their ground state (2 atoms, 6×6×6 k-mesh): 1 s on 4 vCPUs (Intel Xeon)."]}}